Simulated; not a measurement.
{"formula": "Si2ON2", "space_group": "Cmc2_1", "property": "point defect", "of": {"defect": "Ge on Si's site"}, "method": {"name": "HSE06 supercell at one k-point, with the atoms relaxed from where r²SCAN left them after a search in PBEsol, and corrected for its size, with r²SCAN's changes of energy in a larger supercell of 160 atoms", "program": "VASP 6.6.1, with our DFT code for the band gap and the permittivities, and pydefect 0.10.1 for the correction", "known_error": "This sort of defect wasn't checked systematically, but donors' levels deeper than 0.1 eV were 0.3 eV from measured ones on average, and anion vacancies' 0.5 eV; those tests had no larger supercell and no relaxation in the hybrid. This method failed a later check on impurities of many sorts, though it would have passed without the cases in Ge. It missed 11 of 52 measured levels, and we allowed at most a fifth. With each missed one put at a band edge, it was off by 17% of the gap on average, and a guess of mid-gap by 24%. That leaves out 54 more, which it hadn't settled or hadn't been run for. Of the 33 in hosts other than Ge it missed 2, and was off by 9%, against that guess's 24%."}, "notes": ["Charges from +2 to −4 were calculated, in a supercell of 80 atoms whose images lie 10.5 Å apart. There, at one mean-value k-point, away from Γ, VASP relaxed 45 defect structures with PBEsol, and then, with r²SCAN, the best at each charge that the defect held. A relaxation stops, often at its first step in the second functional, once it is predicted to gain under 4 meV more in the first or 8 meV in the second, and that gain is counted. One that runs out of steps may have up to 50 meV left. The size correction (after Kumagai and Oba) uses a static permittivity of 5.3 to 6.4 by axis.", "An electron that might trap itself beside it wasn't sought.", "The remaining notes are on the crystal's structure and ground state.", "The gap in r²SCAN is typically 20 to 30% too narrow, by our tests."], "caution": "Some of these results are doubtful; see the notes after them.", "values": {"stable_charges": null, "transition_levels": null}, "structure": {"cell": {"a": 8.885, "b": 5.501, "c": 4.856}, "sites": [["Si", "8b", 0.1768, 0.1506, 0], ["O", "4a", 0, 0.2108, 0.0513], ["N", "8b", 0.2183, 0.1241, 0.6552]], "relaxed_in": "r²SCAN", "starting_structure": "a measured one from the Crystallography Open Database"}, "ground_state": {"method": "r²SCAN", "program": "our DFT code", "energy_above_hull_meV_per_atom": 0, "magnetic_order": "none"}, "notes_on_the_results": {"notes": ["VASP then relaxed the perfect cell and seven of the defect's structures in HSE06, on the same lattice. The perfect cell's atoms moved by up to 0.03 Å, which gained 0.02 eV, and the defect's structures were given the same moves beforehand. The valence-band top is the perfect cell's highest level, moved by r²SCAN's step from its k-point to the true top. The gap of 6.59 eV is HSE06's by our DFT code on r²SCAN's structure, less the 0.02 eV by which relaxing narrowed it at the cell's k-point.", "With r²SCAN, VASP also relaxed the states that are stable or nearly so in a larger supercell, of 160 atoms whose images lie 13.2 Å apart, and corrected them likewise. That changed their energies by −0.03 eV at +1, −0.02 eV at 0, +0.02 eV at −1, +0.03 eV at −2 and −0.02 eV at −3. HSE06 wasn't run in that cell, and its energies at those charges are given the same changes.", "Its levels in HSE06 aren't settled, since the study in r²SCAN, with self-interaction taken out, traps a hole on it, and the hybrid binds it less than that study does, and by under 0.6 eV if at all, starting from a structure from that study.", "Counting from the valence-band top, the study from r²SCAN's energies, in HSE06's gap of 6.61 eV on r²SCAN's structure, has (+1/0) at 0.36 eV; (0/−2) at 5.27 eV. That study's energy at a charge of +1 isn't plain r²SCAN's, whose self-interaction tends to spread a carrier. The trapped hole's energy is taken from its orbital, as calculated in the same structure without that carrier. Not all of that study's levels are settled.", "These further numbers aren't settled. By HSE06's own states, at +2, +1, 0, −1, −2, −3 and −4, (+1/0) lies 0.22 eV inside the valence band, and (0/−2) lies 1.31 eV below the conduction-band bottom. The energy of so spread a hole depends on the cell. At its one k-point, the perfect crystal's highest filled level lies 0.10 eV below the valence-band top, and the hole gains up to 0.14 eV by exchange with itself.", "This defect has settled charges or levels only in r²SCAN, so no other functional confirms them. The defect wasn't calculated in DD-RSH-CAM.", "Across a series of dopants on Si's site in this crystal, r²SCAN, HSE06 and DD-RSH-CAM mostly agree on the trend of the levels that all three give as values. Among 9 dopants, 36 pairs of those levels have the same charges and lie at least 5% of the gap apart in some functional, and all three put 34 of these pairs in the same order. That leaves out any level that one of them doesn't settle, on which they may agree less. On whether a dopant can turn positive, negative, both or neither anywhere in the gap, they agree for 6 of the 7 whose stable charges all three give."]}, "run_times": {"this_property": ["Our DFT code, r²SCAN single point (10 atoms, 72 k-points): 4 s on 4 vCPUs (AMD EPYC).", "Our DFT code, HSE06 single point with band energies (10 atoms, 60 k-points, bands at 2 k-points): 28 s on 16 vCPUs (AMD EPYC).", "Our DFT code, r²SCAN single point with band energies (10 atoms, 180 k-points, bands at 4 k-points): 5 s on 4 vCPUs (AMD EPYC).", "Our DFT code, r²SCAN DFPT Γ-point phonons, permittivity and Born charges with their ground state (10 atoms, 72 k-points, further k-points of its own for the field's response): 14 s on 16 vCPUs (AMD EPYC).", "pydefect, finite-size charge corrections, 59 runs: 2 to 4 s each on 4 vCPUs, summing to 2.0 min.", "Its runs, timed or not, include those on the perfect crystal, and the semilocal search for the defect's structures."]}}